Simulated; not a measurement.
{"series": "Ge in diamond", "what_changes": "the dopant's concentration, and with it the shape of its ordered array", "about": "These values are gathered from the members' own records, and the series may have further members that aren't given here. A pair of members is compared in the methods that have both. The methods disagree on it if two put it in opposite orders, each by more than any stated margin, and it's otherwise too close to tell if one is within that margin. Signs are counted likewise. A percentage is null where the mean size is within the margin. Agreement between methods doesn't show that they're right.", "quantities": [{"quantity": "free electrons for each dopant, with holes negative", "methods_and_checks": ["Plane-wave PAW calculations in VASP 6.6.1 (our patched build) of ordered supercells with the undoped lattice, on r²SCAN's structures (with rVV10 in a layered host), with no spin–orbit coupling. Our own script unfolds their bands onto the host's."], "members": [{"member": "0.781% of the C sites (1.4×10²¹ cm⁻³)", "HSE06": 0.0, "r²SCAN": 0.0, "TASK": 0.0, "LAK": 0.0}, {"member": "1.56% of the C sites (2.8×10²¹ cm⁻³)", "note": "In HSE06 other states lie between the host's edges, so the cell's own gap is narrower.", "HSE06": 0.0, "r²SCAN": 0.0, "TASK": 0.0, "LAK": 0.0}, {"member": "3.12% of the C sites (5.5×10²¹ cm⁻³)", "HSE06": 0.0, "r²SCAN": 0.0, "TASK": 0.0, "LAK": 0.0}], "agreement": {"margin": 0.15, "all methods": {"on_each_member's_sign": {"agree": 0, "disagree": 0, "too_close_to_tell": 3}, "on_each_pair's_order": {"agree": 0, "disagree": 0, "too_close_to_tell": 3}}, "r²SCAN against HSE06": {"on_each_member's_sign": {"agree": 0, "disagree": 0, "too_close_to_tell": 3}, "on_each_pair's_order": {"agree": 0, "disagree": 0, "too_close_to_tell": 3}, "mean_difference": 0.0, "mean_absolute_difference_as_percent_of_the_mean_size": null, "mean_absolute_difference_in_changes_between_members_as_percent_of_their_mean_size": null}, "TASK against HSE06": {"on_each_member's_sign": {"agree": 0, "disagree": 0, "too_close_to_tell": 3}, "on_each_pair's_order": {"agree": 0, "disagree": 0, "too_close_to_tell": 3}, "mean_difference": 0.0, "mean_absolute_difference_as_percent_of_the_mean_size": null, "mean_absolute_difference_in_changes_between_members_as_percent_of_their_mean_size": null}, "LAK against HSE06": {"on_each_member's_sign": {"agree": 0, "disagree": 0, "too_close_to_tell": 3}, "on_each_pair's_order": {"agree": 0, "disagree": 0, "too_close_to_tell": 3}, "mean_difference": 0.0, "mean_absolute_difference_as_percent_of_the_mean_size": null, "mean_absolute_difference_in_changes_between_members_as_percent_of_their_mean_size": null}}}, {"quantity": "the gap between the cell's own filled and empty bands, at the undoped lattice, in eV", "methods_and_checks": ["Plane-wave PAW calculations in VASP 6.6.1 (our patched build) of ordered supercells with the undoped lattice, on r²SCAN's structures (with rVV10 in a layered host), with no spin–orbit coupling. Our own script unfolds their bands onto the host's. It's over the k-points that were run, and counts the dopant's own bands. It's negative where they overlap, and isn't given where the carriers are clearly free or a band is partly filled."], "members": [{"member": "0.781% of the C sites (1.4×10²¹ cm⁻³)", "HSE06": 5.137, "r²SCAN": 4.184, "TASK": 4.169, "LAK": 4.592}, {"member": "1.56% of the C sites (2.8×10²¹ cm⁻³)", "note": "In HSE06 other states lie between the host's edges, so the cell's own gap is narrower.", "HSE06": 5.004, "r²SCAN": 4.058, "TASK": 4.039, "LAK": 4.454}, {"member": "3.12% of the C sites (5.5×10²¹ cm⁻³)", "HSE06": 4.932, "r²SCAN": 3.984, "TASK": 3.957, "LAK": 4.346}], "agreement": {"margin": 0.01, "all methods": {"on_each_member's_sign": {"agree": 3, "disagree": 0}, "on_each_pair's_order": {"agree": 3, "disagree": 0}}, "r²SCAN against HSE06": {"on_each_member's_sign": {"agree": 3, "disagree": 0}, "on_each_pair's_order": {"agree": 3, "disagree": 0}, "mean_difference": -0.949, "mean_absolute_difference_as_percent_of_the_mean_size": 18.9, "mean_absolute_difference_in_changes_between_members_as_percent_of_their_mean_size": 3.4}, "TASK against HSE06": {"on_each_member's_sign": {"agree": 3, "disagree": 0}, "on_each_pair's_order": {"agree": 3, "disagree": 0}, "mean_difference": -0.969, "mean_absolute_difference_as_percent_of_the_mean_size": 19.3, "mean_absolute_difference_in_changes_between_members_as_percent_of_their_mean_size": 4.9}, "LAK against HSE06": {"on_each_member's_sign": {"agree": 3, "disagree": 0}, "on_each_pair's_order": {"agree": 3, "disagree": 0}, "mean_difference": -0.56, "mean_absolute_difference_as_percent_of_the_mean_size": 11.2, "mean_absolute_difference_in_changes_between_members_as_percent_of_their_mean_size": 20.0}}}, {"quantity": "the change in the gap between the host's band edges, at the undoped lattice, in eV", "methods_and_checks": ["Plane-wave PAW calculations in VASP 6.6.1 (our patched build) of ordered supercells with the undoped lattice, on r²SCAN's structures (with rVV10 in a layered host), with no spin–orbit coupling. Our own script unfolds their bands onto the host's. None of these functionals has the carriers' dynamical screening, which narrows a real doped crystal's gap, and only the hybrid has part of their exchange. The gap's narrowing by carriers missed our check: for Si in β-Ga₂O₃ and Zn in GaAs, HSE06 gave only about 12% of that inferred from measurements, and the meta-GGAs about 5%. For 11 isovalent dopants in tetrahedral hosts and In₂O₃, HSE06's change of gap, with the lattice free, always had the measured sign, and a median error of 0.02 eV, or 18% (15 to 34% in the meta-GGAs). It missed our check on the differences between one host's dopants. The array's shape matters. For 147 dopants in two shapes of cell, scaled to one concentration, r²SCAN's change of gap differed by a median of 0.012 eV (28% of it), and for one in ten by over 0.04 eV, or more than its own size. The edges are the host's own, at Γ and at 0.73 of the way from Γ to X, and each is the mean of any states that the dopant splits, at one k-point of the cell. Its own states, a split-off one or another valley may lie further into the gap."], "members": [{"member": "0.781% of the C sites (1.4×10²¹ cm⁻³)", "HSE06": -0.139, "r²SCAN": -0.133, "TASK": -0.124, "LAK": -0.148}, {"member": "1.56% of the C sites (2.8×10²¹ cm⁻³)", "note": "In HSE06 other states lie between the host's edges, so the cell's own gap is narrower.", "HSE06": -0.236, "r²SCAN": -0.227, "TASK": -0.219, "LAK": -0.25}, {"member": "3.12% of the C sites (5.5×10²¹ cm⁻³)", "HSE06": -0.363, "r²SCAN": -0.343, "TASK": -0.329, "LAK": -0.38}], "agreement": {"margin": 0.01, "all methods": {"on_each_member's_sign": {"agree": 3, "disagree": 0}, "on_each_pair's_order": {"agree": 3, "disagree": 0}}, "r²SCAN against HSE06": {"on_each_member's_sign": {"agree": 3, "disagree": 0}, "on_each_pair's_order": {"agree": 3, "disagree": 0}, "mean_difference": 0.0117, "mean_absolute_difference_as_percent_of_the_mean_size": 4.7, "mean_absolute_difference_in_changes_between_members_as_percent_of_their_mean_size": 6.2}, "TASK against HSE06": {"on_each_member's_sign": {"agree": 3, "disagree": 0}, "on_each_pair's_order": {"agree": 3, "disagree": 0}, "mean_difference": 0.022, "mean_absolute_difference_as_percent_of_the_mean_size": 8.9, "mean_absolute_difference_in_changes_between_members_as_percent_of_their_mean_size": 8.5}, "LAK against HSE06": {"on_each_member's_sign": {"agree": 3, "disagree": 0}, "on_each_pair's_order": {"agree": 3, "disagree": 0}, "mean_difference": -0.0133, "mean_absolute_difference_as_percent_of_the_mean_size": 5.4, "mean_absolute_difference_in_changes_between_members_as_percent_of_their_mean_size": 3.6}}}, {"quantity": "the change in the gap once the lattice is free, in eV", "methods_and_checks": ["Plane-wave PAW calculations in VASP 6.6.1 (our patched build) of ordered supercells with the undoped lattice, on r²SCAN's structures (with rVV10 in a layered host), with no spin–orbit coupling. Our own script unfolds their bands onto the host's. None of these functionals has the carriers' dynamical screening, which narrows a real doped crystal's gap, and only the hybrid has part of their exchange. The gap's narrowing by carriers missed our check: for Si in β-Ga₂O₃ and Zn in GaAs, HSE06 gave only about 12% of that inferred from measurements, and the meta-GGAs about 5%. For 11 isovalent dopants in tetrahedral hosts and In₂O₃, HSE06's change of gap, with the lattice free, always had the measured sign, and a median error of 0.02 eV, or 18% (15 to 34% in the meta-GGAs). It missed our check on the differences between one host's dopants. The array's shape matters. For 147 dopants in two shapes of cell, scaled to one concentration, r²SCAN's change of gap differed by a median of 0.012 eV (28% of it), and for one in ten by over 0.04 eV, or more than its own size. The edges are the host's own, at Γ and at 0.73 of the way from Γ to X, and each is the mean of any states that the dopant splits, at one k-point of the cell. Its own states, a split-off one or another valley may lie further into the gap. To that is added the undoped host's change of gap, in r²SCAN, under the strain that would free the doped cell."], "members": [{"member": "0.781% of the C sites (1.4×10²¹ cm⁻³)", "HSE06": -0.175, "r²SCAN": -0.169, "TASK": -0.16, "LAK": -0.184}, {"member": "1.56% of the C sites (2.8×10²¹ cm⁻³)", "note": "In HSE06 other states lie between the host's edges, so the cell's own gap is narrower.", "HSE06": -0.308, "r²SCAN": -0.299, "TASK": -0.291, "LAK": -0.322}, {"member": "3.12% of the C sites (5.5×10²¹ cm⁻³)", "HSE06": -0.508, "r²SCAN": -0.488, "TASK": -0.473, "LAK": -0.525}], "agreement": {"margin": 0.01, "all methods": {"on_each_member's_sign": {"agree": 3, "disagree": 0}, "on_each_pair's_order": {"agree": 3, "disagree": 0}}, "r²SCAN against HSE06": {"on_each_member's_sign": {"agree": 3, "disagree": 0}, "on_each_pair's_order": {"agree": 3, "disagree": 0}, "mean_difference": 0.0117, "mean_absolute_difference_as_percent_of_the_mean_size": 3.5, "mean_absolute_difference_in_changes_between_members_as_percent_of_their_mean_size": 4.2}, "TASK against HSE06": {"on_each_member's_sign": {"agree": 3, "disagree": 0}, "on_each_pair's_order": {"agree": 3, "disagree": 0}, "mean_difference": 0.0223, "mean_absolute_difference_as_percent_of_the_mean_size": 6.8, "mean_absolute_difference_in_changes_between_members_as_percent_of_their_mean_size": 6.0}, "LAK against HSE06": {"on_each_member's_sign": {"agree": 3, "disagree": 0}, "on_each_pair's_order": {"agree": 3, "disagree": 0}, "mean_difference": -0.0133, "mean_absolute_difference_as_percent_of_the_mean_size": 4.0, "mean_absolute_difference_in_changes_between_members_as_percent_of_their_mean_size": 2.4}}}, {"quantity": "the lattice's mean linear strain over the dopants' density, in Å³", "methods_and_checks": ["r²SCAN in VASP 6.6.1 (our patched build): the stress of an ordered supercell, relaxed at the undoped lattice, over the host's stiffness. Against measured lattices, for 17 dopants in Si, Ge, diamond, GaAs, GaSb and two oxides, the median error in the strain over the dopants' density was 0.25 Å³, or 9%, with every sign right, which passed our check. In those oxides, Nb's in SrTiO₃ was 1% too large, and Sn's in In₂O₃ 37% too small. It has no layered host."], "members": [{"member": "0.781% of the C sites (1.4×10²¹ cm⁻³)", "r²SCAN": 3.76}, {"member": "1.56% of the C sites (2.8×10²¹ cm⁻³)", "note": "In HSE06 other states lie between the host's edges, so the cell's own gap is narrower.", "r²SCAN": 3.75}, {"member": "3.12% of the C sites (5.5×10²¹ cm⁻³)", "r²SCAN": 3.78}]}]}